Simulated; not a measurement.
{"formula": "Ca3PdPt8", "space_group": "R-3m", "property": "electric field gradients and quadrupole couplings", "method": {"name": "r²SCAN", "program": "our DFT code", "known_error": "These runs use's own PAW data, which differ from the ground state's."}, "notes": ["The gradients are for atoms at rest. Vzz is the tensor's principal value of largest size. A coupling is the size of eQVzz/h, for the isotope's tabulated quadrupole moment Q (Stone, IAEA, INDC(NDS)-0833, 2021). A site's number counts its element's sites in the structure's order.", "Spin–orbit coupling is left out, which can move the gradients at and beside Pt. In our tests it moved some heavy elements' by next to nothing, and Bi's in Bi₂Se₃ by over half."], "caution": "Some of these results are doubtful; see the notes after them.", "structure": {"cell": {"a": 5.377, "c": 26.392}, "sites": [["Ca", "3a", 0, 0, 0], ["Ca", "6c", 0, 0, 0.1404], ["Pd", "3b", 0, 0, 0.5], ["Pt", "6c", 0, 0, 0.3326], ["Pt", "18h", 0.1653, 0.8347, 0.2493]], "relaxed_in": "r²SCAN", "starting_structure": "a calculated one from the Open Quantum Materials Database"}, "values": {"sites": {"Ca1": {"Vzz_1e21_V_per_m2": 3.62, "asymmetry": 0.0, "isotope": "43Ca", "quadrupole_coupling_size_MHz": 3.57, "highest_NQR_line_MHz": 0.765}, "Ca2": {"Vzz_1e21_V_per_m2": 0.33, "asymmetry": 0.0, "isotope": "43Ca", "quadrupole_coupling_size_MHz": 0.327, "highest_NQR_line_MHz": 0.07}, "Pd": {"Vzz_1e21_V_per_m2": -8.91, "asymmetry": 0.0, "isotope": "105Pd", "quadrupole_coupling_size_MHz": 142, "highest_NQR_line_MHz": 42.7}, "Pt1": {"Vzz_1e21_V_per_m2": -9.54, "asymmetry": 0.0, "Vzz_axis": "along c"}, "Pt2": {"Vzz_1e21_V_per_m2": -18.5, "asymmetry": 0.57, "Vzz_axis": "at 32° to its shortest bond (to Pt)"}}}, "ground_state": {"method": "r²SCAN", "program": "our DFT code", "energy_above_hull_meV_per_atom": 38, "magnetic_order": "none"}, "notes_on_the_results": {"notes": ["By Löwdin's projections in our DFT code, Pt1's d orbitals hold 9.07 electrons, and dxy + dx²−y² − (dxz + dyz)/2 − dz² is +0.26, with z along the axis of Vzz; Pt2's d orbitals hold 9.00 electrons, and dxy + dx²−y² − (dxz + dyz)/2 − dz² is +0.20, with z along the axis of Vzz. These counts move charge from anions to cations, so they compare only between sites with like neighbours, and to about 0.03 electron. A positive imbalance makes Vzz more positive, but uneven p orbitals, which aren't counted, often outweigh it.", "The gradient at Pd, Pt1 and Pt2 is what is left of large parts that cancel. In our repeats of gradients over 0.3 × 10²¹ V/m² that passed our other checks, our DFT code's and VASP's sizes differed by over a quarter at 3 of 36 sites of Pd.", "At Ca1, Ca2 and Pd, a coarser mesh of k-points may change the gradient by up to a quarter, or by 0.04 × 10²¹ V/m² where it is small.", "We haven't compared a gradient at Pt1 and Pt2 with measurement, so the known error doesn't cover it.", "The remaining notes are on the crystal's structure and ground state.", "Another structure of this formula, one from Alexandria in space group R3m, lies 26 meV per atom below the crystal."]}, "run_times": {"this_property": ["Our DFT code, r²SCAN single point with electric field gradients (12 atoms, 864 k-points): 75 s on 4 vCPUs (Intel Xeon).", "Our DFT code, r²SCAN single point with electric field gradients on a coarser k-mesh as a check (12 atoms, 500 k-points): 74 s on 4 vCPUs (Intel Xeon).", "Our DFT code, r²SCAN single point (12 atoms, 500 k-points): 91 s on 4 vCPUs (Intel Xeon).", "Together these used 16 vCPU-minutes."]}}